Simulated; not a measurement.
{"formula": "Mg2C", "space_group": "Fm-3m", "property": "point defect", "of": {"defect": "Cu on Mg's site"}, "method": {"name": "r²SCAN supercell at one k-point, searched from several starting structures in PBEsol, corrected for its size, and set against HSE06's band edges", "program": "VASP 6.6.1, with our DFT code for the band edges and the permittivity, and pydefect 0.10.1 for the correction", "known_error": "Twenty-four acceptors' levels were 0.26 eV from measured ones on average, and mostly too deep; formation energies were 0.5 eV off for Schottky and Frenkel pairs, nearly all in halides, and a like calculation of neutral oxygen vacancies was 0.8 eV off."}, "notes": ["Aligned by the mean electrostatic potential, HSE06's valence-band top lies 0.40 eV below r²SCAN's, and its conduction-band bottom 0.11 eV below r²SCAN's, whose gap is 1.11 eV with the supercell's settings. Unless it is said below, a deep level stays put while those edges move, so its depth changes by that edge's shift.", "Only the nearest neighbours are listed, so longer bonds may be left out.", "The remaining notes are on the crystal's structure and ground state.", "The gap in r²SCAN is typically 20 to 30% too narrow, by our tests."], "caution": "Some of these results are doubtful; see the notes after them.", "values": {"host_band_gap_eV": 1.4, "stable_charges": [0, -1], "further_charges_may_be_stable": true, "transition_levels": [{"charges": "0/-1", "above_valence_band_eV": null, "below_conduction_band_eV": null}], "formation_energy_with_fermi_level_at_valence_band_top_eV": {"0": null, "-1": 2.54}, "formation_energy_with_fermi_level_in_mid_gap_eV": 1.84, "growth_for_these_energies": {"favours_the_defect": "most", "chemical_potentials_from_elements_at_0_K_eV": {"Cu": -0.28, "Mg": 0.0}, "in_equilibrium_with": ["the phases into which the crystal would decompose, in its place", "elemental Mg", "solid Mg₂Cu from the Materials Project"]}, "unpaired_electrons": {"0": 1, "-1": 0}}, "structure": {"cell": {"a": 5.422}, "sites": [["Mg", "8c", 0.25, 0.25, 0.25], ["C", "4a", 0, 0, 0]], "relaxed_in": "r²SCAN", "starting_structure": "a calculated one from the Materials Cloud three-dimensional crystals database, as copied in the data set Massive Atomic Diversity"}, "ground_state": {"method": "r²SCAN", "program": "our DFT code", "energy_above_hull_meV_per_atom": 161, "magnetic_order": "none"}, "notes_on_the_results": {"notes": ["Charges from +3 to −3 were calculated, in a supercell of 60 atoms whose images lie 10.1 Å apart. There, at one mean-value k-point, away from Γ, VASP relaxed 28 defect structures with PBEsol, and then, with r²SCAN, the best at each charge that the defect held. A relaxation stops, often at its first step in the second functional, once it is predicted to gain under 4 meV more in the first or 8 meV in the second, and that gain is counted. One that runs out of steps may have up to 50 meV left. The size correction (after Kumagai and Oba) uses a static permittivity of 15.1.", "It isn't clear whether one of its orbitals shifts with a band edge from r²SCAN to HSE06, which leaves its acceptor level (between 0.09 and 0.49 eV above the valence-band top) unsettled.", "At a charge of −1, it has 3 C at 2.27 to 2.37 Å and 6 Mg at 2.50 to 2.69 Å, where Mg had 4 C at 2.35 Å and 6 Mg at 2.71 Å (of which 1 C is now 2.81 Å away), and lies 0.3 Å off the site. At a charge of 0, with one unpaired electron and 54% of the atoms' spin on one Cu and two C, it has 3 C at 2.14 to 2.36 Å and 6 Mg at 2.50 to 2.76 Å, where Mg had 4 C at 2.35 Å and 6 Mg at 2.71 Å (of which 1 C is now 2.97 Å away), and lies 0.5 Å off the site.", "These energies put the crystal 161 meV per atom above its competing phases of other formulas, so it is taken as level with them, which narrows the chemical potentials' range or fixes them.", "At a charge of 0 the defect can capture an electron from the conduction-band bottom, which frees 0.91 eV. Its luminescence isn't settled, since its level (0/−1) turns on whether one of its orbitals moves with a band edge, which is in doubt, so these numbers are only for information. The atoms then move, by 1.6 amu^½ Å in mass-weighted distance, and give 0.21 eV to phonons, so the emission peaks at 0.70 eV. Of that relaxation, 0.12 eV is the correction for the cell's size, mostly for the ions' polarisation beyond it. The motion and its forces are only those within the cell. By the forces that set off that motion, the phonons' mean energy is 55 meV, and so the Huang–Rhys factor is 3.9. That makes the band 0.26 eV wide at half its height in the cold, and 0.29 eV at 300 K. The two states' parabolas cross 0.57 eV up, which is the classical barrier to capture without light. Any error in HSE06's gap passes into these energies.", "Where Cu has a partly filled d or f shell, its levels are less sure, since r²SCAN misplaces such a shell. Not every starting structure settled in the search for a distortion that traps a hole at a charge of −1, so a lower state at a charge of 0 may have been missed.", "These further numbers aren't settled. At a charge of 0 the search for a trapped hole found one that is bound by 0.42 eV, but without the hole that structure relaxes in PBEsol to 0.11 eV below the counted one at −1. The distortion that traps the hole costs 0.26 eV, so that its light would peak at 0.72 eV.", "These numbers aren't settled, and are only for information. With the Fermi level at the valence-band top, the formation energy came out at 3.22 eV at a charge of +2, 2.71 eV at +1 and 2.06 eV at 0. Counted from the valence-band top, the runs put the level (0/−1) at 0.49 eV.", "No growth is in equilibrium with so unstable a crystal. Its own atoms' chemical potentials are on average 0.16 eV higher than those that are used, and one element's may be many times that, which would shift the formation energies, but not the levels."]}, "run_times": {"this_property": ["Our DFT code, r²SCAN single point (3 atoms, 6×6×6 k-mesh): 4 s on 4 vCPUs (AMD EPYC).", "Our DFT code, HSE06 single point with band energies, 2 runs (3 atoms, 7×7×7 k-mesh): 7 s (bands at 1 k-point) and 10 s (bands at 3 k-points) on 16 vCPUs (AMD EPYC).", "Our DFT code, r²SCAN single point with band energies (3 atoms, 432 k-points, bands at 4 k-points): 4 s on 4 vCPUs (AMD EPYC).", "Our DFT code, r²SCAN DFPT Γ-point phonons, permittivity and Born charges with their ground state (3 atoms, 7×7×7 k-mesh, further k-points of its own for the field's response): 9 s on 4 vCPUs (AMD EPYC).", "pydefect, finite-size charge corrections, 37 runs: 2 to 4 s each on 4 vCPUs, summing to 85 s.", "Its runs, timed or not, include those on the perfect crystal, and any on an element, but not those behind its hull of competing phases."]}}